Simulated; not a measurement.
{"formula": "In2Si2O7", "space_group": "C2/m", "property": "point defect", "of": {"defect": "Mg on In's site"}, "method": {"name": "r²SCAN supercell at one k-point, searched from several starting structures in PBEsol, relaxed in VASP, given its energies by single points in our DFT code, corrected for its size, and set against HSE06's band edges", "program": "VASP 6.6.1 for the supercells' structures, with our DFT code for their energies, our DFT code for the band edges and the permittivity, and pydefect 0.10.1 for the correction", "known_error": "Twenty-four acceptors' levels were 0.26 eV from measured ones on average, and mostly too deep, and localised holes were up to 0.8 eV too deep; formation energies were 0.5 eV off for Schottky and Frenkel pairs, nearly all in halides, and a like calculation of neutral oxygen vacancies was 0.8 eV off. All those tests but the oxygen vacancies' had VASP's energies for the supercells, and not our DFT code's. The cells weren't relaxed again in our DFT code, which would usually change the energies only slightly. A capture's relaxation and emission peak are more sensitive to that."}, "notes": ["Charges from +3 to −1 were calculated, in a supercell of 88 atoms whose images lie 10.3 Å apart. There, at one mean-value k-point, away from Γ, VASP relaxed 15 defect structures with PBEsol, and then, with r²SCAN, the best at each charge that the defect held. A relaxation stops, often at its first step in the second functional, once it is predicted to gain under 4 meV more in the first or 8 meV in the second, and that gain is counted. One that runs out of steps may have up to 50 meV left. The size correction (after Kumagai and Oba) uses a static permittivity of 7.6 to 10.3 by axis.", "The remaining notes are on the crystal's structure and ground state.", "The gap in r²SCAN is typically 20 to 30% too narrow, by our tests."], "caution": "Some of these results are doubtful; see the notes after them.", "values": {"host_band_gap_eV": 4.71, "stable_charges": [0, -1], "further_charges_may_be_stable": true, "transition_levels": [{"charges": "0/-1", "above_valence_band_eV": 1.64, "below_conduction_band_eV": 3.07, "kind": "hole localised at the defect"}], "formation_energy_with_fermi_level_at_valence_band_top_eV": {"+2": 2.44, "0": 1.67, "-1": 3.31}, "formation_energy_with_fermi_level_in_mid_gap_eV": 0.96, "growth_for_these_energies": {"favours_the_defect": "most", "chemical_potentials_from_elements_at_0_K_eV": {"Mg": -5.18, "In": -3.1}, "in_equilibrium_with": ["O₂ gas at 1000 K and 1 bar", "solid MgSiO₃ from the Materials Project"]}, "unpaired_electrons": {"0": 1, "-1": 0}, "capture_of_a_carrier": {"charge_before": 0, "captures": "electron", "zero_phonon_line_eV": 3.07, "relaxation_energy_eV": 1.31, "mean_phonon_energy_meV": 71, "huang_rhys_factor": 18.4, "classical_barrier_to_nonradiative_capture_eV": 0.59, "emission_peak_if_radiative_eV": 1.76, "emission_width_at_300_K_eV": 0.77}}, "structure": {"cell": {"a": 6.65, "b": 8.634, "c": 4.711, "beta": 102.82}, "sites": [["In", "4g", 0, 0.3078, 0], ["Si", "4i", 0.2201, 0, 0.4101], ["O", "2c", 0, 0, 0.5], ["O", "4i", 0.3897, 0, 0.7171], ["O", "8j", 0.2348, 0.1557, 0.2186]], "relaxed_in": "r²SCAN", "starting_structure": "a measured one from the Crystallography Open Database"}, "ground_state": {"method": "r²SCAN", "program": "our DFT code", "energy_above_hull_meV_per_atom": 0, "magnetic_order": "none"}, "notes_on_the_results": {"notes": ["Aligned by the mean electrostatic potential, HSE06's valence-band top lies 0.79 eV below r²SCAN's, and its conduction-band bottom 0.29 eV above r²SCAN's, whose gap is 3.64 eV with the supercell's settings. Unless it is said below, a deep level stays put while those edges move, so its depth changes by that edge's shift.", "The formation energies and levels are from single points in our DFT code with r²SCAN, at the same k-point, on the structures that VASP relaxed: the perfect cell's and the defect's at charges of +3, +2, +1, 0 and −1, and also as the trapped hole distorts it. The elements' energies are our DFT code's too, as the chemical potentials are. The structures, the spins, the orbitals that decide which states count and the relaxation that follows a capture are VASP's. So are r²SCAN's own gap and band edges above, and the energy by which the perfect crystal traps a carrier, which therefore compares only roughly with the energies here.", "At the level (0/−1) the hole is localised on a single O (one with 1 In, 1 Mg and 1 Si neighbours). Its energy is taken from the orbital that it empties, in the distorted cell with that orbital filled, since r²SCAN would spread it out, and moves with the valence-band top from r²SCAN to HSE06. It isn't known whether the defect can turn positive, since no starting structure put a second hole into the first one's distortion.", "At a charge of −1, it has 6 O at 2.08 to 2.24 Å, where In had 6 O at 2.12 to 2.25 Å. At a charge of 0 the defect has the localised hole. 75% of its orbital is on one O, with 18% in all on two more O nearby. The first O's bond to Si, of 1.61 Å, lengthens by 0.07 Å, its bond to Mg, of 2.08 Å, lengthens by 0.15 Å, and its bond to In, of 2.13 Å, lengthens by 0.18 Å.", "At a charge of 0 the defect can capture an electron from the conduction-band bottom, which frees 3.07 eV. The atoms then move, by 2.6 amu^½ Å in mass-weighted distance, and give 1.31 eV to phonons, so the emission peaks at 1.76 eV. Of that relaxation, 0.35 eV is the correction for the cell's size, mostly for the ions' polarisation beyond it. The motion and its forces are only those within the cell. By the forces that set off that motion, the phonons' mean energy is 71 meV, and so the Huang–Rhys factor is 18. That makes the band 0.72 eV wide at half its height in the cold, and 0.77 eV at 300 K. The two states' parabolas cross 0.59 eV up, which is the classical barrier to capture without light. Any error in HSE06's gap passes into these energies. Stiff modes rule the phonons' mean energy, so the Huang–Rhys factor is a lower bound. In our tests in GaN, this method's emission peaks were 0.15 to 0.9 eV too low.", "By this method a hole also traps itself in the perfect crystal, by 0.91 eV, so no more than the rest of its depth binds it to the defect.", "O₂ is taken as no richer than at 1000 K and 1 bar, and all else is at 0 K. With the Fermi level less than 1.40 eV below the conduction-band bottom its energy is below zero, so it would form until it had pushed the Fermi level back.", "Only the nearest neighbours are listed, so longer bonds may be left out. HSE06 often makes so wide a gap too narrow, by a few tenths of an eV or, in the widest, by over 2 eV, so levels may lie further from one edge or both than is given, and one just inside the true gap may be missed. The edges' error also passes into the formation energies of charged states, and of those with a shallow or localised carrier."]}, "run_times": {"this_property": ["Our DFT code, r²SCAN single point, 8 runs: from 7 s (11 atoms, 80 k-points) to 2.1 min (88 atoms, 1 k-point, spin-polarised, charged cell) on 4 vCPUs, summing to 7.6 min.", "Our DFT code, HSE06 single point with band energies (11 atoms, 48 k-points, bands at 3 k-points): 27 s on 16 vCPUs (AMD EPYC).", "Our DFT code, r²SCAN single point with band energies, 2 runs (11 atoms, 144 k-points): 11 s (bands at 4 k-points) and 11 s (bands at 18 k-points) on 4 vCPUs.", "Our DFT code, r²SCAN DFPT Γ-point phonons, permittivity and Born charges with their ground state (11 atoms, 80 k-points, further k-points of its own for the field's response): 21 s on 16 vCPUs (AMD EPYC).", "pydefect, finite-size charge corrections, 27 runs: 2 to 3 s each on 4 vCPUs (AMD EPYC), summing to 60 s.", "Its runs, timed or not, include those on the perfect crystal, and any on an element, but not those behind its hull of competing phases."]}}